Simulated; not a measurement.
{"series": "On chlorinated monoclinic HfO₂(-111), with 9.2 Cl per nm², a reagent hands one CH₃ to one Hf atom, and leaves with one of the surface's halogen atoms", "what_changes": "the reagent", "about": "These values are gathered from the members' own records, and the series may have further members that aren't given here. A pair of members is compared in the methods that have both. The methods disagree on it if two put it in opposite orders, each by more than any stated margin, and it's otherwise too close to tell if one is within that margin. Signs are counted likewise. A percentage is null where the mean size is within the margin. Agreement between methods doesn't show that they're right.", "quantities": [{"quantity": "the barrier from the lowest earlier minimum on the surface to the saddle, in eV", "methods_and_checks": ["A model of a step in thermal atomic layer etching. Materials and reagents are varied systematically, so this pair needn't be a known or workable etch. A star marks what is bound to the surface. Each gas is the one written molecule, though some would condense or form dimers, as those of Al and Ga do strongly. Plane-wave PAW DFT on slabs in the DFT code, with no zero-point terms. A learned potential proposed the structures, r²SCAN+rVV10 converged them, and any other method is a single point on those. This sort missed our check against the temperatures at which chlorosilanes begin to exchange Cl for F on fluoride powders, which tests only an order. Over 14 cases, the path's highest point over the free reagent in r²SCAN+rVV10 put 16 of 22 like pairs (73%) in the measured order, where the mark was 75% and chance gives 50%. No other reagent or sort of surface was tested. Si(CH₃)₄, which doesn't react, lay above SiCl₄ on 5 of the 5 fluorides that have both values, where the mark was 5 of 6. No single step's measured barrier was found. RPBE has no dispersion term, so can put a state that dispersion binds, as it does a large adsorbed molecule, far too high. The methods' agreement is therefore also counted without it. A search with twice the effort and another seed led DFT to a highest saddle or a product over 0.1 eV lower in 8 of 28 repeated cases (by up to 1.19 eV), and to another sort of outcome in 3. On bare oxides alone, it found a lower one in 4 of 7. "], "members": [{"member": "Al(CH₃)₃", "note": "Cl* + Al(CH₃)₃ → CH₃* + AlCl(CH₃)₂. Al goes to a bridging Cl of the same Hf atom. It's on the prepared surface, which can rebuild to a lower form. Its own record lists a doubt.", "r²SCAN+rVV10": 1.3, "HSE06-D3(BJ)": 1.29, "rev-vdW-DF2": 1.29, "RPBE": 1.52, "ωB97M-V": 1.38}, {"member": "Ga(CH₃)₃", "note": "Cl* + Ga(CH₃)₃ → CH₃* + GaCl(CH₃)₂. Ga goes to a bridging Cl of the same Hf atom. The path's last stretch only trades one Cl for another, and may not be needed. In r²SCAN+rVV10 another proposed path, which the kept run didn't follow, has a saddle 0.5 eV lower. It's on the prepared surface, which can rebuild to a lower form. Its own record lists a doubt. Its saddle is very loose, or another motion's.", "r²SCAN+rVV10": 1.5, "HSE06-D3(BJ)": 1.48, "rev-vdW-DF2": 1.41, "RPBE": 1.93, "ωB97M-V": 1.56}, {"member": "Zn(CH₃)₂", "note": "Cl* + Zn(CH₃)₂ → CH₃* + ZnCl(CH₃). Zn goes to a terminal Cl that isn't bonded to that Hf atom. In r²SCAN+rVV10 this path's own products lie 0.9 eV above the saddle. It's on the prepared surface, which can rebuild to a lower form. Its own record lists a doubt.", "r²SCAN+rVV10": 0.92, "HSE06-D3(BJ)": 0.91, "rev-vdW-DF2": 1.03, "RPBE": 1.46, "ωB97M-V": 0.98}], "agreement": {"margin": 0.03, "all methods but RPBE": {"on_each_member's_sign": {"agree": 3, "disagree": 0}, "on_each_pair's_order": {"agree": 3, "disagree": 0}}, "all methods": {"on_each_member's_sign": {"agree": 3, "disagree": 0}, "on_each_pair's_order": {"agree": 3, "disagree": 0}}, "HSE06-D3(BJ) against r²SCAN+rVV10": {"on_each_member's_sign": {"agree": 3, "disagree": 0}, "on_each_pair's_order": {"agree": 3, "disagree": 0}, "mean_difference": -0.0133, "mean_absolute_difference_as_percent_of_the_mean_size": 1.1, "mean_absolute_difference_in_changes_between_members_as_percent_of_their_mean_size": 1.7}, "rev-vdW-DF2 against r²SCAN+rVV10": {"on_each_member's_sign": {"agree": 3, "disagree": 0}, "on_each_pair's_order": {"agree": 3, "disagree": 0}, "mean_difference": 0.00333, "mean_absolute_difference_as_percent_of_the_mean_size": 5.6, "mean_absolute_difference_in_changes_between_members_as_percent_of_their_mean_size": 34.5}, "ωB97M-V against r²SCAN+rVV10": {"on_each_member's_sign": {"agree": 3, "disagree": 0}, "on_each_pair's_order": {"agree": 3, "disagree": 0}, "mean_difference": 0.0667, "mean_absolute_difference_as_percent_of_the_mean_size": 5.4, "mean_absolute_difference_in_changes_between_members_as_percent_of_their_mean_size": 3.4}, "RPBE against r²SCAN+rVV10": {"on_each_member's_sign": {"agree": 3, "disagree": 0}, "on_each_pair's_order": {"agree": 3, "disagree": 0}, "mean_difference": 0.397, "mean_absolute_difference_as_percent_of_the_mean_size": 32.0, "mean_absolute_difference_in_changes_between_members_as_percent_of_their_mean_size": 55.2}}}, {"quantity": "the largest rise on the whole way from the reactants to the products, any desorption included, in eV", "methods_and_checks": ["A model of a step in thermal atomic layer etching. Materials and reagents are varied systematically, so this pair needn't be a known or workable etch. A star marks what is bound to the surface. Each gas is the one written molecule, though some would condense or form dimers, as those of Al and Ga do strongly. Plane-wave PAW DFT on slabs in the DFT code, with no zero-point terms. A learned potential proposed the structures, r²SCAN+rVV10 converged them, and any other method is a single point on those. This sort missed our check against the temperatures at which chlorosilanes begin to exchange Cl for F on fluoride powders, which tests only an order. Over 14 cases, the path's highest point over the free reagent in r²SCAN+rVV10 put 16 of 22 like pairs (73%) in the measured order, where the mark was 75% and chance gives 50%. No other reagent or sort of surface was tested. Si(CH₃)₄, which doesn't react, lay above SiCl₄ on 5 of the 5 fluorides that have both values, where the mark was 5 of 6. No single step's measured barrier was found. RPBE has no dispersion term, so can put a state that dispersion binds, as it does a large adsorbed molecule, far too high. The methods' agreement is therefore also counted without it. A search with twice the effort and another seed led DFT to a highest saddle or a product over 0.1 eV lower in 8 of 28 repeated cases (by up to 1.19 eV), and to another sort of outcome in 3. On bare oxides alone, it found a lower one in 4 of 7. "], "members": [{"member": "Al(CH₃)₃", "note": "Cl* + Al(CH₃)₃ → CH₃* + AlCl(CH₃)₂. Al goes to a bridging Cl of the same Hf atom. It's on the prepared surface, which can rebuild to a lower form. Its own record lists a doubt.", "r²SCAN+rVV10": 1.3, "HSE06-D3(BJ)": 1.29, "rev-vdW-DF2": 1.29, "RPBE": 1.65, "ωB97M-V": 1.38}, {"member": "Ga(CH₃)₃", "note": "Cl* + Ga(CH₃)₃ → CH₃* + GaCl(CH₃)₂. Ga goes to a bridging Cl of the same Hf atom. The path's last stretch only trades one Cl for another, and may not be needed. In r²SCAN+rVV10 another proposed path, which the kept run didn't follow, has a saddle 0.5 eV lower. It's on the prepared surface, which can rebuild to a lower form. Its own record lists a doubt. Its saddle is very loose, or another motion's.", "r²SCAN+rVV10": 1.5, "HSE06-D3(BJ)": 1.48, "rev-vdW-DF2": 1.41, "RPBE": 2.16, "ωB97M-V": 1.56}, {"member": "Zn(CH₃)₂", "note": "Cl* + Zn(CH₃)₂ → CH₃* + ZnCl(CH₃). Zn goes to a terminal Cl that isn't bonded to that Hf atom. In r²SCAN+rVV10 this path's own products lie 0.9 eV above the saddle. It's on the prepared surface, which can rebuild to a lower form. Its path ends far above the lowest product."}], "agreement": {"margin": 0.03, "all methods but RPBE": {"on_each_member's_sign": {"agree": 2, "disagree": 0}, "on_each_pair's_order": {"agree": 1, "disagree": 0}}, "all methods": {"on_each_member's_sign": {"agree": 2, "disagree": 0}, "on_each_pair's_order": {"agree": 1, "disagree": 0}}, "HSE06-D3(BJ) against r²SCAN+rVV10": {"on_each_member's_sign": {"agree": 2, "disagree": 0}, "on_each_pair's_order": {"agree": 1, "disagree": 0}, "mean_difference": -0.015, "mean_absolute_difference_as_percent_of_the_mean_size": 1.1, "mean_absolute_difference_in_changes_between_members_as_percent_of_their_mean_size": 5.0}, "rev-vdW-DF2 against r²SCAN+rVV10": {"on_each_member's_sign": {"agree": 2, "disagree": 0}, "on_each_pair's_order": {"agree": 1, "disagree": 0}, "mean_difference": -0.05, "mean_absolute_difference_as_percent_of_the_mean_size": 3.6, "mean_absolute_difference_in_changes_between_members_as_percent_of_their_mean_size": 40.0}, "ωB97M-V against r²SCAN+rVV10": {"on_each_member's_sign": {"agree": 2, "disagree": 0}, "on_each_pair's_order": {"agree": 1, "disagree": 0}, "mean_difference": 0.07, "mean_absolute_difference_as_percent_of_the_mean_size": 5.0, "mean_absolute_difference_in_changes_between_members_as_percent_of_their_mean_size": 10.0}, "RPBE against r²SCAN+rVV10": {"on_each_member's_sign": {"agree": 2, "disagree": 0}, "on_each_pair's_order": {"agree": 1, "disagree": 0}, "mean_difference": 0.505, "mean_absolute_difference_as_percent_of_the_mean_size": 36.1, "mean_absolute_difference_in_changes_between_members_as_percent_of_their_mean_size": 155.0}}}, {"quantity": "the saddle's energy from the gas, in eV", "methods_and_checks": ["A model of a step in thermal atomic layer etching. Materials and reagents are varied systematically, so this pair needn't be a known or workable etch. A star marks what is bound to the surface. Each gas is the one written molecule, though some would condense or form dimers, as those of Al and Ga do strongly. Plane-wave PAW DFT on slabs in the DFT code, with no zero-point terms. A learned potential proposed the structures, r²SCAN+rVV10 converged them, and any other method is a single point on those. This sort missed our check against the temperatures at which chlorosilanes begin to exchange Cl for F on fluoride powders, which tests only an order. Over 14 cases, the path's highest point over the free reagent in r²SCAN+rVV10 put 16 of 22 like pairs (73%) in the measured order, where the mark was 75% and chance gives 50%. No other reagent or sort of surface was tested. Si(CH₃)₄, which doesn't react, lay above SiCl₄ on 5 of the 5 fluorides that have both values, where the mark was 5 of 6. No single step's measured barrier was found. RPBE has no dispersion term, so can put a state that dispersion binds, as it does a large adsorbed molecule, far too high. The methods' agreement is therefore also counted without it. A search with twice the effort and another seed led DFT to a highest saddle or a product over 0.1 eV lower in 8 of 28 repeated cases (by up to 1.19 eV), and to another sort of outcome in 3. On bare oxides alone, it found a lower one in 4 of 7. "], "members": [{"member": "Al(CH₃)₃", "note": "Cl* + Al(CH₃)₃ → CH₃* + AlCl(CH₃)₂. Al goes to a bridging Cl of the same Hf atom. It's on the prepared surface, which can rebuild to a lower form. Its own record lists a doubt.", "r²SCAN+rVV10": 0.7, "HSE06-D3(BJ)": 0.55, "rev-vdW-DF2": 0.76, "RPBE": 1.65, "ωB97M-V": 0.73}, {"member": "Ga(CH₃)₃", "note": "Cl* + Ga(CH₃)₃ → CH₃* + GaCl(CH₃)₂. Ga goes to a bridging Cl of the same Hf atom. The path's last stretch only trades one Cl for another, and may not be needed. In r²SCAN+rVV10 another proposed path, which the kept run didn't follow, has a saddle 0.5 eV lower. It's on the prepared surface, which can rebuild to a lower form. Its own record lists a doubt. Its saddle is very loose, or another motion's.", "r²SCAN+rVV10": 1.0, "HSE06-D3(BJ)": 0.87, "rev-vdW-DF2": 0.99, "RPBE": 2.16, "ωB97M-V": 1.02}, {"member": "Zn(CH₃)₂", "note": "Cl* + Zn(CH₃)₂ → CH₃* + ZnCl(CH₃). Zn goes to a terminal Cl that isn't bonded to that Hf atom. In r²SCAN+rVV10 this path's own products lie 0.9 eV above the saddle. It's on the prepared surface, which can rebuild to a lower form. Its own record lists a doubt.", "r²SCAN+rVV10": 0.53, "HSE06-D3(BJ)": 0.43, "rev-vdW-DF2": 0.72, "RPBE": 1.69, "ωB97M-V": 0.56}], "agreement": {"margin": 0.03, "all methods but RPBE": {"on_each_member's_sign": {"agree": 3, "disagree": 0}, "on_each_pair's_order": {"agree": 3, "disagree": 0}}, "all methods": {"on_each_member's_sign": {"agree": 3, "disagree": 0}, "on_each_pair's_order": {"agree": 2, "disagree": 1}}, "HSE06-D3(BJ) against r²SCAN+rVV10": {"on_each_member's_sign": {"agree": 3, "disagree": 0}, "on_each_pair's_order": {"agree": 3, "disagree": 0}, "mean_difference": -0.127, "mean_absolute_difference_as_percent_of_the_mean_size": 17.0, "mean_absolute_difference_in_changes_between_members_as_percent_of_their_mean_size": 10.6}, "rev-vdW-DF2 against r²SCAN+rVV10": {"on_each_member's_sign": {"agree": 3, "disagree": 0}, "on_each_pair's_order": {"agree": 3, "disagree": 0}, "mean_difference": 0.08, "mean_absolute_difference_as_percent_of_the_mean_size": 11.7, "mean_absolute_difference_in_changes_between_members_as_percent_of_their_mean_size": 42.6}, "ωB97M-V against r²SCAN+rVV10": {"on_each_member's_sign": {"agree": 3, "disagree": 0}, "on_each_pair's_order": {"agree": 3, "disagree": 0}, "mean_difference": 0.0267, "mean_absolute_difference_as_percent_of_the_mean_size": 3.6, "mean_absolute_difference_in_changes_between_members_as_percent_of_their_mean_size": 2.1}, "RPBE against r²SCAN+rVV10": {"on_each_member's_sign": {"agree": 3, "disagree": 0}, "on_each_pair's_order": {"agree": 2, "disagree": 1}, "mean_difference": 1.09, "mean_absolute_difference_as_percent_of_the_mean_size": 146.6, "mean_absolute_difference_in_changes_between_members_as_percent_of_their_mean_size": 44.7}}}, {"quantity": "the adsorption energy, in eV", "methods_and_checks": ["A model of a step in thermal atomic layer etching. Materials and reagents are varied systematically, so this pair needn't be a known or workable etch. A star marks what is bound to the surface. Each gas is the one written molecule, though some would condense or form dimers, as those of Al and Ga do strongly. Plane-wave PAW DFT on slabs in the DFT code, with no zero-point terms. A learned potential proposed the structures, r²SCAN+rVV10 converged them, and any other method is a single point on those. This sort missed our check against the temperatures at which chlorosilanes begin to exchange Cl for F on fluoride powders, which tests only an order. Over 14 cases, the path's highest point over the free reagent in r²SCAN+rVV10 put 16 of 22 like pairs (73%) in the measured order, where the mark was 75% and chance gives 50%. No other reagent or sort of surface was tested. Si(CH₃)₄, which doesn't react, lay above SiCl₄ on 5 of the 5 fluorides that have both values, where the mark was 5 of 6. No single step's measured barrier was found. RPBE has no dispersion term, so can put a state that dispersion binds, as it does a large adsorbed molecule, far too high. The methods' agreement is therefore also counted without it. A search with twice the effort and another seed led DFT to a highest saddle or a product over 0.1 eV lower in 8 of 28 repeated cases (by up to 1.19 eV), and to another sort of outcome in 3. On bare oxides alone, it found a lower one in 4 of 7. "], "members": [{"member": "Al(CH₃)₃", "note": "Cl* + Al(CH₃)₃ → CH₃* + AlCl(CH₃)₂. The gas is bound as an adduct, by its Al to the surface's Cl. It's on the prepared surface, which can rebuild to a lower form. Its own record lists a doubt.", "r²SCAN+rVV10": -0.6, "HSE06-D3(BJ)": -0.74, "rev-vdW-DF2": -0.53, "RPBE": 0.12, "ωB97M-V": -0.65}, {"member": "Ga(CH₃)₃", "note": "Cl* + Ga(CH₃)₃ → CH₃* + GaCl(CH₃)₂. It's on the prepared surface, which can rebuild to a lower form. Its own record lists a doubt.", "r²SCAN+rVV10": -0.5, "HSE06-D3(BJ)": -0.61, "rev-vdW-DF2": -0.42, "RPBE": 0.23, "ωB97M-V": -0.54}, {"member": "Zn(CH₃)₂", "note": "Cl* + Zn(CH₃)₂ → CH₃* + ZnCl(CH₃). It's on the prepared surface, which can rebuild to a lower form. Its own record lists a doubt.", "r²SCAN+rVV10": -0.39, "HSE06-D3(BJ)": -0.48, "rev-vdW-DF2": -0.31, "RPBE": 0.22, "ωB97M-V": -0.42}], "agreement": {"margin": 0.03, "all methods but RPBE": {"on_each_member's_sign": {"agree": 3, "disagree": 0}, "on_each_pair's_order": {"agree": 3, "disagree": 0}}, "all methods": {"on_each_member's_sign": {"agree": 0, "disagree": 3}, "on_each_pair's_order": {"agree": 2, "disagree": 0, "too_close_to_tell": 1}}, "HSE06-D3(BJ) against r²SCAN+rVV10": {"on_each_member's_sign": {"agree": 3, "disagree": 0}, "on_each_pair's_order": {"agree": 3, "disagree": 0}, "mean_difference": -0.113, "mean_absolute_difference_as_percent_of_the_mean_size": 22.8, "mean_absolute_difference_in_changes_between_members_as_percent_of_their_mean_size": 23.8}, "rev-vdW-DF2 against r²SCAN+rVV10": {"on_each_member's_sign": {"agree": 3, "disagree": 0}, "on_each_pair's_order": {"agree": 3, "disagree": 0}, "mean_difference": 0.0767, "mean_absolute_difference_as_percent_of_the_mean_size": 15.4, "mean_absolute_difference_in_changes_between_members_as_percent_of_their_mean_size": 4.8}, "ωB97M-V against r²SCAN+rVV10": {"on_each_member's_sign": {"agree": 3, "disagree": 0}, "on_each_pair's_order": {"agree": 3, "disagree": 0}, "mean_difference": -0.04, "mean_absolute_difference_as_percent_of_the_mean_size": 8.1, "mean_absolute_difference_in_changes_between_members_as_percent_of_their_mean_size": 9.5}, "RPBE against r²SCAN+rVV10": {"on_each_member's_sign": {"agree": 0, "disagree": 3}, "on_each_pair's_order": {"agree": 2, "disagree": 0, "too_close_to_tell": 1}, "mean_difference": 0.687, "mean_absolute_difference_as_percent_of_the_mean_size": 138.3, "mean_absolute_difference_in_changes_between_members_as_percent_of_their_mean_size": 57.1}}}]}